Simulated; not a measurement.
{"formula": "KIr(PO4)2", "space_group": "C2/m", "property": "electric field gradients and quadrupole couplings", "method": {"name": "r²SCAN", "program": "dft", "known_error": "These runs use the DFT code's usual PAW data, as the ground state did."}, "notes": ["The gradients are for atoms at rest. Vzz is the tensor's principal value of largest size. A coupling is the size of eQVzz/h, for the isotope's tabulated quadrupole moment Q (Stone, IAEA, INDC(NDS)-0833, 2021). A site's number counts its element's sites in the structure's order.", "Spin–orbit coupling is left out, which can move the gradients at and beside Ir. In our tests it moved some heavy elements' by next to nothing, and Bi's in Bi₂Se₃ by over half.", "The gradients are those of the magnetic state, whose order, uneven filling of the orbitals or slight distortion can give a site a gradient or an asymmetry that the structure's symmetry forbids. Where it makes a site's atoms differ, the largest is given. An NQR line leaves out the hyperfine field of that order, which would split it.", "The gradient at Ir depends on how its open d shell is filled, which spin–orbit coupling, left out here, can change. In our tests on four salts of Fe with nearly degenerate d orbitals, the splittings were mostly 1.6 to 3 times too large.", "The remaining notes are on the crystal's structure and ground state.", "The magnetic orders were compared without spin–orbit coupling, which is strong on Ir, and can change which is lowest.", "r²SCAN can choose the wrong magnetic order, or give one to a crystal that really has none."], "caution": "The crystal's structure or ground state is in some doubt; see the notes after the results.", "values": {"sites": {"K": {"Vzz_1e21_V_per_m2": -2.15, "asymmetry": 0.18, "isotope": "39K", "quadrupole_coupling_size_MHz": 3.13, "highest_NQR_line_MHz": 1.57}, "Ir": {"Vzz_1e21_V_per_m2": -32.6, "asymmetry": 0.51, "Vzz_axis": "at 54° to its shortest bond (to O)", "isotope": "191Ir", "quadrupole_coupling_size_MHz": 643, "highest_NQR_line_MHz": 335}, "P": {"Vzz_1e21_V_per_m2": -5.5, "asymmetry": 0.12}, "O1": {"Vzz_1e21_V_per_m2": 11.5, "asymmetry": 0.07, "isotope": "17O", "quadrupole_coupling_size_MHz": 7.11, "highest_NQR_line_MHz": 2.13}, "O2": {"Vzz_1e21_V_per_m2": 6.6, "asymmetry": 0.12, "isotope": "17O", "quadrupole_coupling_size_MHz": 4.08, "highest_NQR_line_MHz": 1.22}, "O3": {"Vzz_1e21_V_per_m2": 11.3, "asymmetry": 0.13, "isotope": "17O", "quadrupole_coupling_size_MHz": 7.02, "highest_NQR_line_MHz": 2.1}}}, "structure": {"cell": {"a": 8.03, "b": 5.199, "c": 7.958, "beta": 94.89}, "sites": [["K", "2a", 0, 0, 0], ["Ir", "2c", 0, 0, 0.5], ["P", "4i", 0.3702, 0, 0.6952], ["O", "4i", 0.242, 0, 0.5366], ["O", "4i", 0.3071, 0, 0.8641], ["O", "8j", 0.0141, 0.2603, 0.3252]], "relaxed_in": "r²SCAN", "starting_structure": "a calculated one, made by putting other elements into a structure from the Materials Project or the Crystallography Open Database and relaxing it with the learned potential PET-OMat"}, "ground_state": {"method": "r²SCAN", "program": "dft", "energy_above_hull_meV_per_atom": 8, "magnetic_order": "antiferromagnetic"}, "notes_on_the_results": {"notes": ["By Löwdin's projections in the DFT code, Ir's d orbitals hold 6.71 electrons, and dxy + dx²−y² − (dxz + dyz)/2 − dz² is −0.40, with z along the axis of Vzz. These counts move charge from anions to cations, so they compare only between sites with like neighbours, and to about 0.03 electron. A positive imbalance makes Vzz more positive, but uneven p orbitals, which aren't counted, often outweigh it.", "The gradient at Ir is less sure than the known error says.", "The remaining notes are on the crystal's structure and ground state.", "In its magnetic order, a distortion strains the crystal by up to 0.2% and shifts atoms by up to 0.01 Å, which is averaged out in the structure that is given.", "Without a U, the gap in r²SCAN of a compound with moments on an open d shell can be several times too narrow.", "By the formula's charges, its Ir has four 5d electrons, and in an octahedron spin–orbit coupling usually leaves such an ion with no moment (J = 0). So the real crystal may well have no moments on Ir, and no order of them. In our tests K₂OsBr₆ and Ba₂YIrO₆ kept their moments even with the coupling, though both are really non-magnetic (Warzanowski et al., doi:10.1103/PhysRevB.108.125120, 2023; and Hammerath et al., arXiv:1707.06027, 2017).", "We don't give the band gap with spin–orbit coupling, which is in doubt."]}, "run_times": {"this_property": ["r²SCAN single point with electric field gradients (24 atoms, 128 k-points, spin-polarised): 36 s on 16 vCPUs (Intel Xeon).", "r²SCAN single point (24 atoms, 128 k-points, spin-polarised): 46 s on 16 vCPUs (Intel Xeon).", "Together these used 22 vCPU-minutes."]}}